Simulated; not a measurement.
{"formula": "C16H14CuO6", "space_group": "P2_1/c", "property": "refractive index and optical absorption", "method": {"name": "r²SCAN+rVV10 by independent particles, moved to HSE06's gap, without excitons, local fields, phonons or spin–orbit coupling", "program": "dft", "known_error": "We have no test on magnets, and in our tests on 54 other crystals with direct gaps over 1.2 eV, it missed the refractive index measured below the gap by 3% on average."}, "notes": ["The onsets share the error of HSE06's gap. In our tests on nine magnetic oxides of copper, HSE06's gap was always wider than the measured one, by 1.4 eV on average.", "The remaining notes are on the crystal's structure and ground state.", "r²SCAN binds monovalent Cu in oxides too weakly against divalent Cu and the metal, by about 0.1 eV for each Cu atom in our test against measurement. So it makes Cu₂O unstable against CuO and Cu, though the real one is stable.", "Without a U, the gap in r²SCAN+rVV10 of a compound with moments on an open d shell can be several times too narrow.", "r²SCAN+rVV10 can choose the wrong magnetic order, or give one to a crystal that really has none."], "caution": "Some of these results are doubtful; see the notes after them.", "structure": {"cell": {"a": 15.272, "b": 4.831, "c": 9.306, "beta": 101.71}, "sites": [["Cu", "2a", 0, 0, 0], ["H", "4e", 0.0761, 0.0754, 0.6262], ["H", "4e", 0.1283, 0.2615, 0.3386], ["H", "4e", 0.2194, 0.7479, 0.5976], ["H", "4e", 0.2751, 0.1242, 0.9322], ["H", "4e", 0.3804, 0.6721, 0.1196], ["H", "4e", 0.4375, 0.2046, 0.9554], ["H", "4e", 0.4906, 0.5593, 0.799], ["C", "4e", 0.0916, 0.6515, 0.7732], ["C", "4e", 0.1385, 0.119, 0.2527], ["C", "4e", 0.237, 0.0692, 0.2642], ["C", "4e", 0.267, 0.63, 0.6767], ["C", "4e", 0.2987, 0.2212, 0.3645], ["C", "4e", 0.358, 0.6739, 0.689], ["C", "4e", 0.3899, 0.1753, 0.3773], ["C", "4e", 0.4196, 0.5224, 0.7895], ["O", "4e", 0.0375, 0.7472, 0.1598], ["O", "4e", 0.0983, 0.2369, 0.1109], ["O", "4e", 0.1085, 0.7313, 0.393]], "relaxed_in": "r²SCAN+rVV10", "starting_structure": "a measured one from the Crystallography Open Database"}, "values": {"refractive_index_at_long_wavelengths": 1.71, "electronic_permittivity": 2.92, "refractive_index_at_589_nm": 1.74, "refractive_index_at_589_nm_by_polarisation": {"along b": 1.67, "at 26° from c": 1.69, "at 37° from a": 1.84}, "birefringence_at_long_wavelengths": 0.152, "birefringence_at_589_nm": 0.169, "abbe_number": 34, "onset_of_direct_absorption_at_1_per_μm_eV": 3.55, "onset_above_band_gap_eV": 0.04, "onset_of_direct_absorption_at_10_per_μm_eV": 4.84, "direct_absorption_at_589_nm_per_μm": 0, "efficiency_of_an_ideal_solar_cell_0.5_μm_thick_by_direct_absorption_percent": 0.6}, "ground_state": {"method": "r²SCAN+rVV10", "program": "dft", "energy_above_hull_meV_per_atom": 205, "magnetic_order": "ferromagnetic", "kind_of_order_is_decided_in_this_method": false}, "notes_on_the_results": {"notes": ["Every transition is moved up by 2.07 eV, which makes the least direct gap 3.53 eV, as in HSE06. That is also its band gap, to within 0.02 eV.", "The transition across r²SCAN+rVV10's least direct gap, at Γ, is forbidden or nearly so: its Kane energy 2|p|²/m is under 0.01 eV. No transition at that point up to 3.0 eV higher has a mean Kane energy of 1 eV.", "Some polarisation reaches 1 per μm at 3.53 eV, but from 3.76 to 4.11 eV none does, and only at 4.84 eV do they all. The first polarisation lies nearly perpendicular to the ab plane and the last at 27° from a, 70° apart. In between, the strongest absorption falls back to 0.00 per μm, at 3.95 eV.", "Up to 11 eV, the mean ε₂, smoothed by 0.1 eV, has peaks of 0.64 at 4.9 eV, 0.31 at 5.8 eV, 7.1 at 7.2 eV and 1.2 at 10.2 eV.", "The shift exceeds the gap that it corrects, so the strength of the absorption near the edge is uncertain. Where that absorption is strong, the index is uncertain too, even at long wavelengths. In a magnet one shift for all transitions is crude, and those within an ion's own shell, which colour many such crystals, are missing. Local fields would lower the index and the absorption most for light polarised perpendicular to its layers. In our tests on four layered semiconductors, that index less the one within the layers was 0.2 to 0.6 too high, so a large birefringence may be half the real one, and a small one many times too small or of the wrong sign.", "A weaker band lies below the main absorption, and the onset at 1 per μm may be either's.", "The remaining notes are on the crystal's structure and ground state.", "The magnetic order is undecided, since the lowest states are too close to rank with confidence."]}, "run_times": {"this_property": ["HSE06 single point with band energies (74 atoms, 18 k-points, bands at 6 k-points, spin-polarised): 74 s on 32 vCPUs (AMD EPYC).", "r²SCAN+rVV10 single point with independent-particle optics (74 atoms, 60 k-points, 30-point k-mesh for the optics, 303 bands, k·p interpolation between the k-points, spin-polarised): 1.8 min on 16 vCPUs (AMD EPYC).", "r²SCAN+rVV10 single point with independent-particle optics (74 atoms, 60 k-points, 1 k-point for the optics, 87 empty bands, spin-polarised): 2.1 min on 16 vCPUs (AMD EPYC).", "Together these used 1.7 vCPU-hours."]}}